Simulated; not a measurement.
{"formula": "Mg3PtIn3Ge2", "space_group": "P-62m", "property": "relaxed structure and formation energy", "method": {"name": "r²SCAN", "program": "dft", "known_error": "On alloys and other crystals with few anions or none in our tests, it missed measured formation enthalpies by 0.05 eV per atom and volumes by 1.5% on average. Its competing phases and elements may have used any of our builds. Put on one zero, their energies agreed within 0.13 meV per atom in nine of ten, but about one magnetic run in fifty ended in another state."}, "notes": ["A learned potential took the relaxation's first steps, and DFT finished it. No distortion of lower symmetry was looked for, except any that an order of spins or orbitals brings, so the crystal may be unstable against one.", "The values with spin–orbit coupling rest on a further run, with no atom moved. All the others leave it out.", "The hull is built from a list of measured and predicted phases of these elements, in the same method. Most of those were relaxed by a learned potential and then loosely by DFT, which in a few left the potential's cell as it was.", "In our tests the cohesive energies of 22 transition metals missed by 0.4 eV per atom on average, and a compound carries its elements' errors in proportion.", "The states at the Fermi level are averaged over about 0.1 eV.", "Our list of phases has no other structure of this formula, so none was compared."], "structure": {"cell": {"a": 7.209, "c": 4.11}, "sites": [["Mg", "3f", 0.387, 0, 0], ["Pt", "1a", 0, 0, 0], ["In", "3g", 0.7429, 0, 0.5], ["Ge", "2d", "1/3", "2/3", 0.5]], "relaxed_in": "r²SCAN", "before_relaxation": {"source": "a calculated one from the Alexandria database", "space_group": "P-62m", "cell": {"a": 7.326, "c": 4.095}, "sites": [["Mg", "3f", 0.3853, 0, 0], ["Pt", "1a", 0, 0, 0], ["In", "3g", 0.7417, 0, 0.5], ["Ge", "2d", "1/3", "2/3", 0.5]]}}, "values": {"formation_energy_eV_per_atom": -0.311, "energy_above_hull_meV_per_atom": 70, "cohesive_energy_eV_per_atom": 3.17, "band_gap_eV": 0.0, "states_at_fermi_level_per_eV_per_atom": 0.15, "unenhanced_sommerfeld_coefficient_mJ_per_K2_per_mol_of_atoms": 0.35, "density_g_per_cm3": 6.8, "volume_Å3_per_atom": 20.55, "magnetic_order": "none", "formation_energy_with_spin_orbit_eV_per_atom": -0.307, "band_gap_with_spin_orbit_eV": 0.0, "states_at_fermi_level_with_spin_orbit_per_eV_per_atom": 0.15, "dimensions_of_bonding": 3, "is_polar": false, "nearest_neighbours_Å": {"In–Ge": 2.72, "Pt–In": 2.77, "Mg–Pt": 2.79}, "neighbours": {"Mg": "1 Pt at 2.79 Å, 4 Ge at 3.04 Å and 6 In (4 at 3.20 and 2 at 3.29 Å)", "Pt": "6 In at 2.77 Å and 3 Mg at 2.79 Å", "In": "2 Ge at 2.72 Å, 2 Pt at 2.77 Å, 6 Mg (4 at 3.20 and 2 at 3.29 Å) and 2 In at 3.21 Å", "Ge": "3 In at 2.72 Å and 6 Mg at 3.04 Å"}, "shortest_distances_of_other_pairs_Å": {"Mg–Mg": 3.87}, "lowest_mixture_of_other_formulas": [{"formula": "Mg2Ge", "space_group": "Fm-3m", "share_of_atoms": 0.5, "formation_energy_eV_per_atom": -0.351, "structure_is_from": "the Materials Project"}, {"formula": "PtIn4", "space_group": "R-3m", "share_of_atoms": 0.278, "formation_energy_eV_per_atom": -0.373, "structure_is_from": "our own calculations"}, {"formula": "PtIn2", "space_group": "Fm-3m", "share_of_atoms": 0.167, "formation_energy_eV_per_atom": -0.608, "structure_is_from": "the Materials Project"}, {"formula": "Ge", "share_of_atoms": 0.056}], "energy_above_that_mixture_meV_per_atom": 70}, "notes_on_the_results": {"notes": ["The formation energy is relative to hcp Mg, fcc Pt, tetragonal In and diamond Ge.", "No moments survive from a start with parallel spins."]}, "run_times": {"relaxation_and_ground_state": ["The learned potential PET-MAD, first guess at the structure, which DFT may not use (9 atoms): 12 s on 4 vCPUs (AMD EPYC).", "r²SCAN single point, 4 runs (9 atoms): from 10 s (225 k-points, light settings) to 21 s (588 k-points) on 4 vCPUs (AMD EPYC), summing to 64 s.", "r²SCAN relaxation (9 atoms, 225 k-points, 5 steps): 25 s on 4 vCPUs (AMD EPYC).", "r²SCAN relaxation (9 atoms, 588 k-points, 4 steps): 12 s on 16 vCPUs (AMD EPYC).", "r²SCAN single point with band energies (9 atoms, 360 k-points, bands at 120 k-points): 12 s on 16 vCPUs (AMD EPYC).", "r²SCAN single point with density of states (9 atoms, 112 k-points, 896-point k-mesh for the density of states): 18 s on 4 vCPUs (AMD EPYC).", "r²SCAN+SOC single point with density of states (9 atoms, 112 k-points, 896-point k-mesh for the density of states): 23 s on 16 vCPUs (AMD EPYC).", "Together these used 20 vCPU-minutes."]}}